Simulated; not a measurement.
{"formula": "TlNpVO6", "space_group": "C2", "property": "refractive index and optical absorption", "method": {"name": "r²SCAN by independent particles, moved to HSE06's gap, without excitons, local fields, phonons or spin–orbit coupling", "program": "dft", "known_error": "We have no test on magnets, and in our tests on 54 other crystals with direct gaps over 1.2 eV, it missed the refractive index measured below the gap by 3% on average."}, "notes": ["Spin–orbit coupling, which is left out, splits a partly filled f shell, and may change the gap and this spectrum markedly.", "The onsets share the error of HSE06's gap. We have no test on such magnets, and in our tests on four magnetic dioxides of actinides HSE06 missed the measured gap by 0.3 eV on average.", "Coordinates of k are in the reciprocal axes of the conventional cell.", "The remaining notes are on the crystal's structure and ground state.", "A partly filled 5f shell has several states in r²SCAN, and a calculation can end in one that is up to 0.1 eV per atom above the lowest, with another gap and another ranking of the magnetic orders.", "The ground state's moments on neptunium are the spins alone, without the orbital moments that spin–orbit coupling brings. The real moments on neptunium, and their order, may be quite different, or they may vanish.", "r²SCAN puts the filled 5f levels of neptunium too high and the empty ones too low, so the real gap may be much wider than r²SCAN's, as it was by 1.5 to 2 eV in our tests of three dioxides.", "With spin–orbit coupling a gap in r²SCAN is usually too narrow, so it needn't be nearer the real one than the gap without.", "r²SCAN can choose the wrong magnetic order, or give one to a crystal that really has none."], "caution": "Some of these results are doubtful; see the notes after them.", "structure": {"cell": {"a": 4.992, "b": 11.118, "c": 5.958, "beta": 96.05}, "sites": [["Tl", "2a", 0, 0, 0], ["Np", "2b", 0, 0.7067, 0.5], ["V", "2b", 0, 0.4271, 0.5], ["O", "4c", 0.1428, 0.5296, 0.3374], ["O", "4c", 0.254, 0.7073, 0.7329], ["O", "4c", 0.2437, 0.8473, 0.3473]], "relaxed_in": "r²SCAN", "starting_structure": "a calculated one from the Alexandria database"}, "values": {"refractive_index_at_long_wavelengths": 1.93, "electronic_permittivity": 3.71, "refractive_index_at_589_nm": 1.97, "refractive_index_at_589_nm_by_polarisation": {"at 30° from c": 1.87, "along b": 2.02, "at 36° from a": 2.03}, "birefringence_at_long_wavelengths": 0.152, "birefringence_at_589_nm": 0.152, "abbe_number": 27, "onset_of_direct_absorption_at_1_per_μm_eV": 4.11, "onset_above_band_gap_eV": 0.9, "onset_of_direct_absorption_at_10_per_μm_eV": 4.81, "direct_absorption_at_589_nm_per_μm": 0, "efficiency_of_an_ideal_solar_cell_0.5_μm_thick_by_direct_absorption_percent": 0.3}, "ground_state": {"method": "r²SCAN", "program": "dft", "energy_above_hull_meV_per_atom": 15, "magnetic_order": "ferromagnetic", "kind_of_order_is_decided_in_this_method": false}, "notes_on_the_results": {"notes": ["Every transition is moved up by 1.98 eV, which makes the least direct gap 3.22 eV, as in HSE06. That is also its band gap, to within 0.02 eV.", "The transition across r²SCAN's least direct gap, at the zone-boundary point k = (0, 0, 0.5), is forbidden or nearly so: its Kane energy 2|p|²/m is under 0.01 eV. No transition at that point up to 3.0 eV higher has a mean Kane energy of 1 eV.", "Direct absorption that is under 1 per μm, but can still matter in a thick piece, begins at the least direct gap of 3.22 eV.", "Some polarisation reaches 1 per μm at 4.01 eV, and at 4.19 eV all of them do, a spread of 0.18 eV. The first polarisation lies at 16° from a and the last along b, 90° apart.", "Up to 10 eV, the mean ε₂, smoothed by 0.1 eV, has peaks of 2.7 at 5.2 eV, 3.3 at 6.5 eV and 5.4 at 8.9 eV.", "The shift exceeds the gap that it corrects, so the strength of the absorption near the edge is uncertain. Where that absorption is strong, the index is uncertain too, even at long wavelengths. In a magnet one shift for all transitions is crude, and those within an ion's own shell, which colour many such crystals, are missing. With Tl and Np, spin–orbit coupling could lower the edge by anything from almost nothing to about 1.2 eV, and no value from this spectrum is corrected for that. If p, d or f levels of Tl and Np form a band edge, spin–orbit coupling mixes them, which can brighten a weak or forbidden transition, though not one that parity forbids, and can shrink the spread between polarisations. r²SCAN misplaces the f levels of Np, so the transitions from or to them are unreliable.", "The remaining notes are on the crystal's structure and ground state.", "The magnetic order is undecided, since the lowest states are too close to rank with confidence.", "The gap depends on the order: in r²SCAN and on the same k-points, another state, with opposed spins and no net moment, has a gap that is 0.10 eV wider."]}, "run_times": {"this_property": ["HSE06 single point with band energies, 2 runs (9 atoms, 45 k-points, bands at 5 k-points, spin-polarised): 2.8 to 2.9 min each on 16 vCPUs (Intel Xeon).", "PBEsol+U single point, 2 runs (9 atoms, 3×3×3 k-mesh, spin-polarised): 20 to 22 s each on 4 vCPUs (Intel Xeon).", "PBEsol+U search for the lowest filling of the orbitals (9 atoms, 3×3×3 k-mesh, spin-polarised, light settings): 94 s on 4 vCPUs (Intel Xeon).", "r²SCAN single point with independent-particle optics, 2 runs (9 atoms, 240 k-points, spin-polarised): 67 s (1 k-point for the optics, 30 empty bands) and 4.7 min (50 empty bands, k·p interpolation between the k-points) on 16 vCPUs (Intel Xeon).", "Together these used 3.2 vCPU-hours."]}}